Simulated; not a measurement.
{"formula": "Zr2IrGa2", "space_group": "P4/mnc", "property": "orbital make-up of the electronic states", "method": {"name": "r²SCAN, with Löwdin's projections of the states", "program": "our DFT code", "known_error": "In our tests on 61 crystals, our DFT code and VASP agreed within 0.05 eV on a centre and 1 point on a share nine times in ten, but another choice of orbitals often changes a share by 10 to 60% of itself, and typically moves a centre by 0.1 eV, or by 0.3 for an early metal's d and 0.7 for a metal's p."}, "notes": ["Our DFT code projects the states on free atoms' orbitals, made orthogonal by Löwdin's method, and our own script averages over energy, so counts and shares are approximate.", "A shell's centre is the mean energy of the middle 80% of its filled states, over all its element's atoms, and its marks are the means around their 10% and 90% points. Its count includes its share of the bonds, so a formally empty shell has one too.", "Energies are from the Fermi level, and states are counted down to −12 eV, or −17 for Zr 4d, Ga 4s and Ga 4p. A shell may have gaps between its marks, so its centre is a mean and needn't be a level. Weight in a distant band can pull a mark far out, and the centre too.", "Densities of states are of both spins, and are converged to about 5%, except beside narrow peaks and in dips. Those at the Fermi level are averaged over about 0.1 eV, so beside a steep edge they take in its tail.", "The rest of the states lies in shells that aren't named, such as most elements' outer s, or in no orbital, as between the atoms. Most metals' empty p shells aren't projected on, so their neighbours' counts and shares take in part of that weight.", "These states are calculated without spin–orbit coupling, which would split Ir 5d."], "structure": {"cell": {"a": 6.628, "c": 7.989}, "sites": [["Zr", "8h", 0.1705, 0.3251, 0], ["Ir", "4e", 0, 0, 0.2962], ["Ga", "8g", 0.1335, 0.6335, 0.25]], "relaxed_in": "r²SCAN", "starting_structure": "a calculated one from the Alexandria database"}, "values": {"filled_shells": {"Zr 4d": {"electrons_per_atom": 3.0, "centre_eV": -2.27, "lower_mark_eV": -5.9, "upper_mark_eV": -0.6}, "Ir 5d": {"electrons_per_atom": 7.9, "centre_eV": -2.87, "lower_mark_eV": -4.4, "upper_mark_eV": -1.4}, "Ga 4s": {"electrons_per_atom": 1.1, "centre_eV": -7.18, "lower_mark_eV": -9.1, "upper_mark_eV": -3.3}, "Ga 4p": {"electrons_per_atom": 2.4, "centre_eV": -2.96, "lower_mark_eV": -6.5, "upper_mark_eV": -1.0}}, "states_at_the_fermi_level_per_eV_per_atom": 0.16, "mean_states_per_eV_per_atom_in_ranges_from_the_fermi_level": {"−1.5 to 0 eV": 0.61, "−0.3 to 0 eV": 0.24, "0 to 0.3 eV": 0.19, "0 to 1.5 eV": 0.54}, "shares_at_the_fermi_level_percent": {"Zr 4d": 57, "Ir 5d": 19, "Ga 4p": 12, "Ga 4s": 1, "the rest": 11}, "states_at_the_fermi_level_per_eV_per_atom_of_its_element": {"Zr 4d": 0.23, "Ir 5d": 0.15, "Ga 4s": 0.003, "Ga 4p": 0.049}}, "ground_state": {"method": "r²SCAN", "program": "our DFT code", "energy_above_hull_meV_per_atom": 17, "magnetic_order": "none"}, "notes_on_the_results": {"notes": ["Within 1.5 eV of the Fermi level the density of states, per eV and atom and averaged over about 0.1 eV, is highest (1.12) at the lower end of that range. Within 1.5 eV of the Fermi level it is lowest (0.14) at +0.05 eV."]}, "run_times": {"this_property": ["Our DFT code, r²SCAN single point with density of states (20 atoms, 180 k-points, 900-point k-mesh for the density of states): 67 s on 16 vCPUs (AMD EPYC)."]}}